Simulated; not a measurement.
{"formula": "GaP3O9", "space_group": "P2_1/c", "property": "Bader charges", "method": {"name": "r²SCAN, with Bader's analysis of the density", "program": "our DFT code", "known_error": "In our tests on over 100 crystals, our DFT code's and VASP's mean charges of an element differed by 0.01 e in the median, and by about 0.3 e at most, in perchlorates, where our DFT code's match a calculation with all the electrons."}, "notes": ["Sites are numbered by element in the order of the structure's list, and are given only where an element's atoms differ by 0.05 e or more.", "A Bader charge is not an oxidation state: in a salt it's usually smaller, and in an alloy it also counts how the atoms share the space.", "Our own script averages the atoms' charges, and gives any maximum of the density on a bond between two like atoms of a non-metal or metalloid to those atoms.", "The remaining notes are on the crystal's structure and ground state.", "The gap in r²SCAN is typically 20 to 30% too narrow, by our tests."], "values": {"mean_charges_e": {"Ga": 2.17, "P": 3.9, "O": -1.54}, "charges_of_unlike_sites_e": {"O1": -1.52, "O2": -1.51, "O3": -1.6, "O4": -1.51, "O5": -1.51, "O6": -1.51, "O7": -1.6, "O8": -1.51, "O9": -1.6}, "mean_basin_volumes_Å3": {"Ga": 6.6, "P": 2.8, "O": 16.3}}, "structure": {"cell": {"a": 6.204, "b": 15.243, "c": 8.303, "beta": 105.77}, "sites": [["Ga", "4e", 0.1179, 0.1377, 0.3779], ["P", "4e", 0.149, 0.0444, 0.7208], ["P", "4e", 0.2043, 0.1615, 0.0171], ["P", "4e", 0.413, 0.613, 0.207], ["O", "4e", 0.055, 0.0111, 0.34], ["O", "4e", 0.0635, 0.1535, 0.1356], ["O", "4e", 0.1609, 0.0748, 0.9057], ["O", "4e", 0.1745, 0.1221, 0.6188], ["O", "4e", 0.1801, 0.2385, 0.9052], ["O", "4e", 0.1967, 0.6599, 0.1425], ["O", "4e", 0.3702, 0.5142, 0.2545], ["O", "4e", 0.432, 0.1123, 0.4016], ["O", "4e", 0.4641, 0.1531, 0.1141]], "relaxed_in": "r²SCAN", "starting_structure": "a calculated one from the Materials Cloud three-dimensional crystals database, as copied in the data set Massive Atomic Diversity"}, "ground_state": {"method": "r²SCAN", "program": "our DFT code", "energy_above_hull_meV_per_atom": 0, "magnetic_order": "none"}, "notes_on_the_results": {"notes": ["The basins leave out 14% of the cell, where the density is under 0.001 electrons per bohr³."]}, "run_times": {"this_property": ["Our DFT code, r²SCAN single point with Bader charges (52 atoms, 60 k-points): 43 s on 16 vCPUs (AMD EPYC)."]}}